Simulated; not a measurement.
{"series": "On ZnF₂(110) with one added ZnF₂ unit, one Zn atom takes one hfac after another", "what_changes": "their number", "about": "These values are gathered from the members' own records, and the series may have further members that aren't given here. A pair of members is compared in the methods that have both. The methods disagree on it if two put it in opposite orders, each by more than any stated margin, and it's otherwise too close to tell if one is within that margin. Signs are counted likewise. A percentage is null where the mean size is within the margin. Agreement between methods doesn't show that they're right.", "quantities": [{"quantity": "the energy to take up the last ligand from its acid, in eV", "methods_and_checks": ["A model of a step in thermal atomic layer etching. Materials and reagents are varied systematically, so this pair needn't be a known or workable etch. Each value is the energy of its equation's right side less the left, so a large positive one is a very unfavourable step. What isn't in square brackets is a gas. Each gas is the one written molecule, though some would condense or form dimers, as those of Al and Ga do strongly. Plane-wave PAW DFT, with no zero-point terms. Learned potentials proposed the structures, r²SCAN+rVV10 converged them, and any other method is a single point on those. RPBE has no dispersion term, so can put a state that dispersion binds, as it does a large adsorbed molecule, far too high. This sort missed our check against the temperatures at which chlorosilanes and TiCl₄ begin to etch fluoride powders, which tests only an order. Over 17 cases, the energy of an atom's whole removal from one flat face in r²SCAN+rVV10 put 28 of 38 like pairs (74%) in the measured order, where the mark was 75% and chance gives 50%. Those cases rest on seven slabs, and no other ligand or sort of surface was tested. With two or more ligands on the atom, one search alone can miss a far lower form. "], "members": [{"member": "1", "note": "[surface] + Hhfac → [Zn with 1 hfac] + HF. hfac is hexafluoroacetylacetonate.", "r²SCAN+rVV10": -0.97, "HSE06-D3(BJ)": -0.83, "rev-vdW-DF2": -0.73, "RPBE": 0.0, "ωB97M-V": -0.93}, {"member": "2", "note": "[Zn with 1 hfac] + Hhfac → [Zn with 2 hfac] + HF. hfac is hexafluoroacetylacetonate. Its own record lists a doubt.", "r²SCAN+rVV10": -0.57, "HSE06-D3(BJ)": -0.33, "rev-vdW-DF2": -0.27, "RPBE": 0.99, "ωB97M-V": -0.58}], "agreement": {"margin": 0.03, "all methods but RPBE": {"on_each_member's_sign": {"agree": 2, "disagree": 0}, "on_each_pair's_order": {"agree": 1, "disagree": 0}}, "all methods": {"on_each_member's_sign": {"agree": 0, "disagree": 1, "too_close_to_tell": 1}, "on_each_pair's_order": {"agree": 1, "disagree": 0}}, "HSE06-D3(BJ) against r²SCAN+rVV10": {"on_each_member's_sign": {"agree": 2, "disagree": 0}, "on_each_pair's_order": {"agree": 1, "disagree": 0}, "mean_difference": 0.19, "mean_absolute_difference_as_percent_of_the_mean_size": 24.7, "mean_absolute_difference_in_changes_between_members_as_percent_of_their_mean_size": 25.0}, "rev-vdW-DF2 against r²SCAN+rVV10": {"on_each_member's_sign": {"agree": 2, "disagree": 0}, "on_each_pair's_order": {"agree": 1, "disagree": 0}, "mean_difference": 0.27, "mean_absolute_difference_as_percent_of_the_mean_size": 35.1, "mean_absolute_difference_in_changes_between_members_as_percent_of_their_mean_size": 15.0}, "ωB97M-V against r²SCAN+rVV10": {"on_each_member's_sign": {"agree": 2, "disagree": 0}, "on_each_pair's_order": {"agree": 1, "disagree": 0}, "mean_difference": 0.015, "mean_absolute_difference_as_percent_of_the_mean_size": 3.2, "mean_absolute_difference_in_changes_between_members_as_percent_of_their_mean_size": 12.5}, "RPBE against r²SCAN+rVV10": {"on_each_member's_sign": {"agree": 0, "disagree": 1, "too_close_to_tell": 1}, "on_each_pair's_order": {"agree": 1, "disagree": 0}, "mean_difference": 1.27, "mean_absolute_difference_as_percent_of_the_mean_size": 164.3, "mean_absolute_difference_in_changes_between_members_as_percent_of_their_mean_size": 147.5}}}, {"quantity": "the energy for the atom to leave with its ligands, in eV", "methods_and_checks": ["A model of a step in thermal atomic layer etching. Materials and reagents are varied systematically, so this pair needn't be a known or workable etch. Each value is the energy of its equation's right side less the left, so a large positive one is a very unfavourable step. What isn't in square brackets is a gas. Each gas is the one written molecule, though some would condense or form dimers, as those of Al and Ga do strongly. Plane-wave PAW DFT, with no zero-point terms. Learned potentials proposed the structures, r²SCAN+rVV10 converged them, and any other method is a single point on those. RPBE has no dispersion term, so can put a state that dispersion binds, as it does a large adsorbed molecule, far too high. This sort missed our check against the temperatures at which chlorosilanes and TiCl₄ begin to etch fluoride powders, which tests only an order. Over 17 cases, the energy of an atom's whole removal from one flat face in r²SCAN+rVV10 put 28 of 38 like pairs (74%) in the measured order, where the mark was 75% and chance gives 50%. Those cases rest on seven slabs, and no other ligand or sort of surface was tested. With two or more ligands on the atom, one search alone can miss a far lower form. "], "members": [{"member": "1", "note": "[Zn with 1 hfac] → [vacancy] + ZnF(hfac).", "r²SCAN+rVV10": 3.01, "HSE06-D3(BJ)": 2.46, "rev-vdW-DF2": 2.16, "RPBE": 0.48, "ωB97M-V": 2.8}, {"member": "2", "note": "[Zn with 2 hfac] → [vacancy] + Zn(hfac)₂. Its own record lists a doubt.", "r²SCAN+rVV10": 2.77, "HSE06-D3(BJ)": 2.01, "rev-vdW-DF2": 1.78, "RPBE": -0.98, "ωB97M-V": 2.59}], "agreement": {"margin": 0.03, "all methods but RPBE": {"on_each_member's_sign": {"agree": 2, "disagree": 0}, "on_each_pair's_order": {"agree": 1, "disagree": 0}}, "all methods": {"on_each_member's_sign": {"agree": 1, "disagree": 1}, "on_each_pair's_order": {"agree": 1, "disagree": 0}}, "HSE06-D3(BJ) against r²SCAN+rVV10": {"on_each_member's_sign": {"agree": 2, "disagree": 0}, "on_each_pair's_order": {"agree": 1, "disagree": 0}, "mean_difference": -0.655, "mean_absolute_difference_as_percent_of_the_mean_size": 22.7, "mean_absolute_difference_in_changes_between_members_as_percent_of_their_mean_size": 87.5}, "rev-vdW-DF2 against r²SCAN+rVV10": {"on_each_member's_sign": {"agree": 2, "disagree": 0}, "on_each_pair's_order": {"agree": 1, "disagree": 0}, "mean_difference": -0.92, "mean_absolute_difference_as_percent_of_the_mean_size": 31.8, "mean_absolute_difference_in_changes_between_members_as_percent_of_their_mean_size": 58.3}, "ωB97M-V against r²SCAN+rVV10": {"on_each_member's_sign": {"agree": 2, "disagree": 0}, "on_each_pair's_order": {"agree": 1, "disagree": 0}, "mean_difference": -0.195, "mean_absolute_difference_as_percent_of_the_mean_size": 6.7, "mean_absolute_difference_in_changes_between_members_as_percent_of_their_mean_size": 12.5}, "RPBE against r²SCAN+rVV10": {"on_each_member's_sign": {"agree": 1, "disagree": 1}, "on_each_pair's_order": {"agree": 1, "disagree": 0}, "mean_difference": -3.14, "mean_absolute_difference_as_percent_of_the_mean_size": 108.7, "mean_absolute_difference_in_changes_between_members_as_percent_of_their_mean_size": 508.3}}}, {"quantity": "the energy of the whole removal from this site, in eV", "methods_and_checks": ["A model of a step in thermal atomic layer etching. Materials and reagents are varied systematically, so this pair needn't be a known or workable etch. Each value is the energy of its equation's right side less the left, so a large positive one is a very unfavourable step. What isn't in square brackets is a gas. Each gas is the one written molecule, though some would condense or form dimers, as those of Al and Ga do strongly. Plane-wave PAW DFT, with no zero-point terms. Learned potentials proposed the structures, r²SCAN+rVV10 converged them, and any other method is a single point on those. RPBE has no dispersion term, so can put a state that dispersion binds, as it does a large adsorbed molecule, far too high. This sort missed our check against the temperatures at which chlorosilanes and TiCl₄ begin to etch fluoride powders, which tests only an order. Over 17 cases, the energy of an atom's whole removal from one flat face in r²SCAN+rVV10 put 28 of 38 like pairs (74%) in the measured order, where the mark was 75% and chance gives 50%. Those cases rest on seven slabs, and no other ligand or sort of surface was tested. With two or more ligands on the atom, one search alone can miss a far lower form. "], "members": [{"member": "1", "note": "[surface] + Hhfac → [vacancy] + ZnF(hfac) + HF.", "r²SCAN+rVV10": 2.04, "HSE06-D3(BJ)": 1.63, "rev-vdW-DF2": 1.43, "RPBE": 0.48, "ωB97M-V": 1.87}, {"member": "2", "note": "[surface] + 2 Hhfac → [vacancy] + Zn(hfac)₂ + 2 HF. Its own record lists a doubt.", "r²SCAN+rVV10": 1.23, "HSE06-D3(BJ)": 0.85, "rev-vdW-DF2": 0.78, "RPBE": 0.01, "ωB97M-V": 1.07}], "agreement": {"margin": 0.03, "all methods but RPBE": {"on_each_member's_sign": {"agree": 2, "disagree": 0}, "on_each_pair's_order": {"agree": 1, "disagree": 0}}, "all methods": {"on_each_member's_sign": {"agree": 1, "disagree": 0, "too_close_to_tell": 1}, "on_each_pair's_order": {"agree": 1, "disagree": 0}}, "HSE06-D3(BJ) against r²SCAN+rVV10": {"on_each_member's_sign": {"agree": 2, "disagree": 0}, "on_each_pair's_order": {"agree": 1, "disagree": 0}, "mean_difference": -0.395, "mean_absolute_difference_as_percent_of_the_mean_size": 24.2, "mean_absolute_difference_in_changes_between_members_as_percent_of_their_mean_size": 3.7}, "rev-vdW-DF2 against r²SCAN+rVV10": {"on_each_member's_sign": {"agree": 2, "disagree": 0}, "on_each_pair's_order": {"agree": 1, "disagree": 0}, "mean_difference": -0.53, "mean_absolute_difference_as_percent_of_the_mean_size": 32.4, "mean_absolute_difference_in_changes_between_members_as_percent_of_their_mean_size": 19.8}, "ωB97M-V against r²SCAN+rVV10": {"on_each_member's_sign": {"agree": 2, "disagree": 0}, "on_each_pair's_order": {"agree": 1, "disagree": 0}, "mean_difference": -0.165, "mean_absolute_difference_as_percent_of_the_mean_size": 10.1, "mean_absolute_difference_in_changes_between_members_as_percent_of_their_mean_size": 1.2}, "RPBE against r²SCAN+rVV10": {"on_each_member's_sign": {"agree": 1, "disagree": 0, "too_close_to_tell": 1}, "on_each_pair's_order": {"agree": 1, "disagree": 0}, "mean_difference": -1.39, "mean_absolute_difference_as_percent_of_the_mean_size": 85.0, "mean_absolute_difference_in_changes_between_members_as_percent_of_their_mean_size": 42.0}}}, {"quantity": "the energy of the whole removal from the bulk crystal, in eV", "methods_and_checks": ["A model of a step in thermal atomic layer etching. Materials and reagents are varied systematically, so this pair needn't be a known or workable etch. Each value is the energy of its equation's right side less the left, so a large positive one is a very unfavourable step. What isn't in square brackets is a gas. Each gas is the one written molecule, though some would condense or form dimers, as those of Al and Ga do strongly. Plane-wave PAW DFT, with no zero-point terms. Learned potentials proposed the structures, r²SCAN+rVV10 converged them, and any other method is a single point on those. RPBE has no dispersion term, so can put a state that dispersion binds, as it does a large adsorbed molecule, far too high. This sort missed our check against the temperatures at which chlorosilanes and TiCl₄ begin to etch fluoride powders, which tests only an order. Over 17 cases, the energy of an atom's whole removal from one flat face in r²SCAN+rVV10 put 28 of 38 like pairs (74%) in the measured order, where the mark was 75% and chance gives 50%. Those cases rest on seven slabs, and no other ligand or sort of surface was tested. With two or more ligands on the atom, one search alone can miss a far lower form. "], "members": [{"member": "1", "note": "[Zn's share of the crystal] + Hhfac → ZnF(hfac) + HF.", "r²SCAN+rVV10": 2.33, "HSE06-D3(BJ)": 2.05, "rev-vdW-DF2": 1.81, "RPBE": 1.03, "ωB97M-V": 2.19}, {"member": "2", "note": "[Zn's share of the crystal] + 2 Hhfac → Zn(hfac)₂ + 2 HF. Its own record lists a doubt.", "r²SCAN+rVV10": 1.52, "HSE06-D3(BJ)": 1.27, "rev-vdW-DF2": 1.16, "RPBE": 0.55, "ωB97M-V": 1.4}], "agreement": {"margin": 0.03, "all methods but RPBE": {"on_each_member's_sign": {"agree": 2, "disagree": 0}, "on_each_pair's_order": {"agree": 1, "disagree": 0}}, "all methods": {"on_each_member's_sign": {"agree": 2, "disagree": 0}, "on_each_pair's_order": {"agree": 1, "disagree": 0}}, "HSE06-D3(BJ) against r²SCAN+rVV10": {"on_each_member's_sign": {"agree": 2, "disagree": 0}, "on_each_pair's_order": {"agree": 1, "disagree": 0}, "mean_difference": -0.265, "mean_absolute_difference_as_percent_of_the_mean_size": 13.8, "mean_absolute_difference_in_changes_between_members_as_percent_of_their_mean_size": 3.7}, "rev-vdW-DF2 against r²SCAN+rVV10": {"on_each_member's_sign": {"agree": 2, "disagree": 0}, "on_each_pair's_order": {"agree": 1, "disagree": 0}, "mean_difference": -0.44, "mean_absolute_difference_as_percent_of_the_mean_size": 22.9, "mean_absolute_difference_in_changes_between_members_as_percent_of_their_mean_size": 19.8}, "ωB97M-V against r²SCAN+rVV10": {"on_each_member's_sign": {"agree": 2, "disagree": 0}, "on_each_pair's_order": {"agree": 1, "disagree": 0}, "mean_difference": -0.13, "mean_absolute_difference_as_percent_of_the_mean_size": 6.8, "mean_absolute_difference_in_changes_between_members_as_percent_of_their_mean_size": 2.5}, "RPBE against r²SCAN+rVV10": {"on_each_member's_sign": {"agree": 2, "disagree": 0}, "on_each_pair's_order": {"agree": 1, "disagree": 0}, "mean_difference": -1.14, "mean_absolute_difference_as_percent_of_the_mean_size": 59.0, "mean_absolute_difference_in_changes_between_members_as_percent_of_their_mean_size": 40.7}}}]}